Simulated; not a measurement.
{"formula": "CaSnO3", "space_group": "Pnma", "property": "the volume at which its energy is least, and the bulk modulus", "method": {"name": "AFQMC on the volume, starting from the crystal as relaxed in r²SCAN", "program": "Our DFT code; VASP 6.6.1", "by_quantity": ["bulk modulus: AFQMC, under hydrostatic pressure; in a supercell of 20 atoms, carried to the infinite crystal by the RPA", "volume: AFQMC; in a supercell of 20 atoms, carried to the infinite crystal by the RPA"], "in_general": "Auxiliary-field quantum Monte Carlo (AFQMC), without a constraint, in a supercell of up to 168 electrons, carried to the infinite crystal by Hartree–Fock and the random-phase approximation (RPA). It takes three volumes, without vibrations. For twelve simple crystals its volumes lay 0.9% above the measurements in Goldzak et al. (2022) on average, and r²SCAN's 1.2%. Its bulk moduli missed by 2% (at most 8%), and r²SCAN's by 3%. Our DFT code does the random walk, with harder atomic datasets than a ground state's, at their own cutoff. VASP gives Hartree–Fock and the RPA. Our own scripts choose the supercells, extrapolate in the basis and the k-mesh, and add the parts.", "caveats": ["Our DFT code calculated the energy by auxiliary-field quantum Monte Carlo (AFQMC) at 11.19, 12.37 and 13.67 Å³ per atom, in a supercell of 20 atoms at one k-point, with a basis made from PBEsol's orbitals. VASP carried it to the infinite crystal by the random-phase approximation (RPA) on Hartree–Fock orbitals. The cell's shape changes as it does under a slight pressure in r²SCAN. At each volume, r²SCAN relaxed the atoms.", "The errors are judged from the walk's noise, and from our tests on other crystals against measurements and in larger supercells."]}, "notes": ["Our DFT code calculated the energy by auxiliary-field quantum Monte Carlo (AFQMC) at 11.19, 12.37 and 13.67 Å³ per atom, in a supercell of 20 atoms at one k-point, with a basis made from PBEsol's orbitals. VASP carried it to the infinite crystal by the random-phase approximation (RPA) on Hartree–Fock orbitals. The cell's shape changes as it does under a slight pressure in r²SCAN. At each volume, r²SCAN relaxed the atoms.", "The errors are judged from the walk's noise, and from our tests on other crystals against measurements and in larger supercells. The curve's shape is r²SCAN's: the volume takes only its slope from AFQMC, and the bulk modulus its curvature too."], "structure": {"cell": {"a": 5.684, "b": 7.894, "c": 5.513}, "sites": [["Ca", "4c", 0.0533, 0.25, 0.4859], ["Sn", "4a", 0, 0, 0], ["O", "4c", 0.4614, 0.25, 0.6036], ["O", "8d", 0.2013, 0.5543, 0.6979]], "relaxed_in": "r²SCAN", "starting_structure": "a measured one from the Crystallography Open Database"}, "values": {"volume_by_AFQMC_in_Å³_per_atom": 12.31, "correction_by_AFQMC_to_the_volume_in_%": -0.5, "bulk_modulus_by_AFQMC_in_GPa": 170}, "notes_on_the_results": {"notes": ["Volume by AFQMC: 12.31 ± 0.13 Å³ per atom, with the atoms at rest, which is 0.5% smaller than r²SCAN's 12.37. The difference is no more than the error, so it doesn't settle which volume is the larger.", "Bulk modulus by AFQMC: 170 ± 12 GPa, at that volume. On the same path r²SCAN gives 165 GPa, at its own volume.", "From the smallest volume to the largest, AFQMC's energy changes by 2 meV per atom, and r²SCAN's by −10. Of AFQMC's, Hartree–Fock gives 9, the RPA's correlation 47 and the walk −54.", "Found in the same way, and set against r²SCAN's, the volume with Hartree–Fock alone is about 1% smaller, and with the RPA on Hartree–Fock orbitals it is about 3% smaller."], "on_the_method": {"uncertainty_of_the_calculation": {"bulk modulus": "12 GPa", "volume": "0.13 Å³ per atom"}}}, "run_times": {"this_calculation": ["Our DFT code, PBEsol ground state (20 atoms, 18 k-points): 15 s on 4 vCPUs (Intel Xeon).", "Our DFT code, r²SCAN relaxation in a fixed cell, 6 runs (20 atoms, 150 k-points): from 10 s (4 steps) to 14 s (3 steps) on 16 vCPUs (AMD EPYC), summing to 73 s.", "Our DFT code, free-projection AFQMC energy with its PBEsol orbitals, 3 runs (20 atoms, 1 k-point, 160 correlated electrons, 520 orbitals): from 99 min (statistical error of 0.8 meV per atom) to 3.0 h (statistical error of 0.7 meV per atom) on 60 vCPUs (AMD EPYC), summing to 6.4 h."]}}